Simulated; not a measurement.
{"formula": "Sr2FeGaO5", "space_group": "Cmc2_1", "property": "infrared spectrum", "method": {"name": "r²SCAN+U (U = 2.5 eV on Fe), from the harmonic vibrations at Γ and the Born charges, with those charges from Berry phases, and with the electronic permittivity in HSE06", "program": "dft", "known_error": "In our tests of r²SCAN on 200 measured infrared and Raman lines of 41 crystals, half of the frequencies were within 1.6% and nine in ten within 7%, soft ones worst, but no intensity was compared with a measurement; none of those tests was on a magnet."}, "notes": ["In our tests HSE06's electronic permittivity was 5% below the measured one in MnO, and 7 to 25% below PBEsol+U's in four oxides.", "By symmetry, the optical modes are 9A2, seen in Raman spectra alone; and 17A1 + 8B1 + 17B2, seen in both Raman and infrared spectra.", "Only a few kinds of bond are examined in naming a mode's motion, so it may also stretch others.", "The magnetic order has less symmetry than the atoms, and the modes are averaged over its domains, so any splitting that it causes is left out.", "The lines are at their harmonic, transverse frequencies. Stability away from Γ wasn't calculated. Intensities are areas, averaged over directions and for a mole of the formula as it's written. A relative one has the largest as 100, and is null where symmetry forbids the line. Brackets give the direction of the field that is absorbed. Only the main shares of the kinetic energy are given.", "The remaining notes are on the crystal's structure and ground state.", "In our tests on oxides, the gap in r²SCAN with a U missed measured ones by 0.5 eV on average, and was about as often too wide as too narrow.", "r²SCAN+U can choose the wrong magnetic order, or give one to a crystal that really has none."], "values": {"infrared_active_lines": 42, "strongest_line_cm-1": 282, "its_intensity_km_per_mol": 867, "total_intensity_km_per_mol": 5867, "highest_polar_longitudinal_frequency_cm-1": 695, "lines": [{"frequency_cm-1": 85, "symmetry": "A2", "relative_intensity": null, "raman_active": true, "kinetic_energy": "Sr 37%, Fe 37%"}, {"frequency_cm-1": 92, "symmetry": "A1 (∥ c)", "relative_intensity": 0, "raman_active": true, "kinetic_energy": "Sr 64%"}, {"frequency_cm-1": 95, "symmetry": "A2", "relative_intensity": null, "raman_active": true, "kinetic_energy": "Sr 79%"}, {"frequency_cm-1": 96, "symmetry": "A1 (∥ c)", "relative_intensity": 1, "raman_active": true, "kinetic_energy": "Sr 40%, Ga 26%, O 19%"}, {"frequency_cm-1": 107, "symmetry": "B2 (∥ b)", "relative_intensity": 4, "raman_active": true, "kinetic_energy": "Sr 84%"}, {"frequency_cm-1": 115, "symmetry": "A1 (∥ c)", "relative_intensity": 2, "raman_active": true, "kinetic_energy": "Sr 46%, Ga 33%"}, {"frequency_cm-1": 117, "symmetry": "B1 (∥ a)", "relative_intensity": 7, "raman_active": true, "kinetic_energy": "Sr 91%"}, {"frequency_cm-1": 120, "symmetry": "A2", "relative_intensity": null, "raman_active": true, "kinetic_energy": "Sr 63%, Ga 23%"}, {"frequency_cm-1": 124, "symmetry": "B1 (∥ a)", "relative_intensity": 0, "raman_active": true, "kinetic_energy": "Sr 42%, Fe 40%"}, {"frequency_cm-1": 125, "symmetry": "A2", "relative_intensity": null, "raman_active": true, "kinetic_energy": "Fe 47%, O 30%", "motion": "stretches Fe–O"}, {"frequency_cm-1": 127, "symmetry": "B1 (∥ a)", "relative_intensity": 36, "raman_active": true, "kinetic_energy": "Fe 33%, O 30%, Ga 25%", "motion": "stretches Fe–O"}, {"frequency_cm-1": 129, "symmetry": "B2 (∥ b)", "relative_intensity": 8, "raman_active": true, "kinetic_energy": "Sr 43%, Fe 24%, O 20%"}, {"frequency_cm-1": 135, "symmetry": "B2 (∥ b)", "relative_intensity": 1, "raman_active": true, "kinetic_energy": "Ga 59%, O 23%, Sr 18%"}, {"frequency_cm-1": 144, "symmetry": "A1 (∥ c)", "relative_intensity": 8, "raman_active": true, "kinetic_energy": "Sr 57%, O 32%"}, {"frequency_cm-1": 160, "symmetry": "B2 (∥ b)", "relative_intensity": 2, "raman_active": true, "kinetic_energy": "Sr 37%, Ga 24%, O 22%"}, {"frequency_cm-1": 167, "symmetry": "B2 (∥ b)", "relative_intensity": 0, "raman_active": true, "kinetic_energy": "Sr 77%"}, {"frequency_cm-1": 181, "symmetry": "A1 (∥ c)", "relative_intensity": 16, "raman_active": true, "kinetic_energy": "Sr 47%, O 25%, Ga 17%"}, {"frequency_cm-1": 196, "symmetry": "A1 (∥ c)", "relative_intensity": 17, "raman_active": true, "kinetic_energy": "O 45%, Sr 23%, Fe 22%"}, {"frequency_cm-1": 201, "symmetry": "B1 (∥ a)", "relative_intensity": 27, "raman_active": true, "kinetic_energy": "O 71%, Ga 27%"}, {"frequency_cm-1": 204, "symmetry": "A2", "relative_intensity": null, "raman_active": true, "kinetic_energy": "O 66%, Ga 26%"}, {"frequency_cm-1": 208, "symmetry": "B2 (∥ b)", "relative_intensity": 14, "raman_active": true, "kinetic_energy": "Fe 47%, Sr 26%, O 21%"}, {"frequency_cm-1": 227, "symmetry": "A1 (∥ c)", "relative_intensity": 1, "raman_active": true, "kinetic_energy": "Sr 39%, Fe 31%, O 24%"}, {"frequency_cm-1": 235, "symmetry": "B2 (∥ b)", "relative_intensity": 9, "raman_active": true, "kinetic_energy": "O 49%, Sr 26%, Fe 17%"}, {"frequency_cm-1": 253, "symmetry": "B2 (∥ b)", "relative_intensity": 29, "raman_active": true, "kinetic_energy": "O 41%, Sr 30%, Ga 21%"}, {"frequency_cm-1": 261, "symmetry": "A1 (∥ c)", "relative_intensity": 0, "raman_active": true, "kinetic_energy": "O 64%, Sr 18%"}, {"frequency_cm-1": 282, "symmetry": "B1 (∥ a)", "relative_intensity": 100, "raman_active": true, "kinetic_energy": "O 90%", "motion": "stretches Fe–O"}, {"frequency_cm-1": 284, "symmetry": "A2", "relative_intensity": null, "raman_active": true, "kinetic_energy": "O 92%", "motion": "stretches Fe–O"}, {"frequency_cm-1": 300, "symmetry": "B1 (∥ a)", "relative_intensity": 58, "raman_active": true, "kinetic_energy": "O 91%"}, {"frequency_cm-1": 300, "symmetry": "A2", "relative_intensity": null, "raman_active": true, "kinetic_energy": "O 94%"}, {"frequency_cm-1": 303, "symmetry": "A1 (∥ c)", "relative_intensity": 0, "raman_active": true, "kinetic_energy": "O 57%, Fe 28%"}, {"frequency_cm-1": 318, "symmetry": "A1 (∥ c)", "relative_intensity": 48, "raman_active": true, "kinetic_energy": "O 78%, Fe 18%"}, {"frequency_cm-1": 318, "symmetry": "B2 (∥ b)", "relative_intensity": 6, "raman_active": true, "kinetic_energy": "O 82%"}, {"frequency_cm-1": 324, "symmetry": "A2", "relative_intensity": null, "raman_active": true, "kinetic_energy": "O 97%"}, {"frequency_cm-1": 326, "symmetry": "B1 (∥ a)", "relative_intensity": 6, "raman_active": true, "kinetic_energy": "O 99%"}, {"frequency_cm-1": 360, "symmetry": "B2 (∥ b)", "relative_intensity": 63, "raman_active": true, "kinetic_energy": "O 88%"}, {"frequency_cm-1": 366, "symmetry": "A1 (∥ c)", "relative_intensity": 32, "raman_active": true, "kinetic_energy": "O 82%"}, {"frequency_cm-1": 381, "symmetry": "B2 (∥ b)", "relative_intensity": 33, "raman_active": true, "kinetic_energy": "O 89%"}, {"frequency_cm-1": 431, "symmetry": "B2 (∥ b)", "relative_intensity": 0, "raman_active": true, "kinetic_energy": "O 90%"}, {"frequency_cm-1": 457, "symmetry": "A1 (∥ c)", "relative_intensity": 0, "raman_active": true, "kinetic_energy": "O 92%"}, {"frequency_cm-1": 475, "symmetry": "A1 (∥ c)", "relative_intensity": 25, "raman_active": true, "kinetic_energy": "O 85%"}, {"frequency_cm-1": 486, "symmetry": "A1 (∥ c)", "relative_intensity": 8, "raman_active": true, "kinetic_energy": "O 86%"}, {"frequency_cm-1": 506, "symmetry": "B2 (∥ b)", "relative_intensity": 7, "raman_active": true, "kinetic_energy": "O 91%"}, {"frequency_cm-1": 536, "symmetry": "B2 (∥ b)", "relative_intensity": 4, "raman_active": true, "kinetic_energy": "O 85%"}, {"frequency_cm-1": 542, "symmetry": "A1 (∥ c)", "relative_intensity": 1, "raman_active": true, "kinetic_energy": "O 90%", "motion": "stretches Ga–O"}, {"frequency_cm-1": 551, "symmetry": "B2 (∥ b)", "relative_intensity": 21, "raman_active": true, "kinetic_energy": "O 90%", "motion": "stretches Ga–O"}, {"frequency_cm-1": 611, "symmetry": "A1 (∥ c)", "relative_intensity": 0, "raman_active": true, "kinetic_energy": "O 87%", "motion": "stretches Fe–O"}, {"frequency_cm-1": 611, "symmetry": "B2 (∥ b)", "relative_intensity": 20, "raman_active": true, "kinetic_energy": "O 86%", "motion": "stretches Fe–O"}, {"frequency_cm-1": 617, "symmetry": "B1 (∥ a)", "relative_intensity": 42, "raman_active": true, "kinetic_energy": "O 86%", "motion": "stretches Ga–O"}, {"frequency_cm-1": 617, "symmetry": "A2", "relative_intensity": null, "raman_active": true, "kinetic_energy": "O 87%", "motion": "stretches Ga–O"}, {"frequency_cm-1": 656, "symmetry": "A1 (∥ c)", "relative_intensity": 17, "raman_active": true, "kinetic_energy": "O 90%", "motion": "stretches Ga–O"}, {"frequency_cm-1": 689, "symmetry": "B2 (∥ b)", "relative_intensity": 2, "raman_active": true, "kinetic_energy": "O 84%", "motion": "stretches Ga–O"}]}, "structure": {"cell": {"a": 3.233, "b": 14.272, "c": 10.26}, "sites": [["Sr", "4a", 0, 0.1103, 0], ["Sr", "4a", 0, 0.1336, 0.3745], ["Fe", "4a", 0, 0.2206, 0.6579], ["Ga", "4a", 0, 0.4431, 0.2305], ["O", "4a", 0, 0.0518, 0.6397], ["O", "4a", 0, 0.2866, 0.0359], ["O", "4a", 0, 0.3159, 0.29], ["O", "4a", 0, 0.3504, 0.6803], ["O", "4a", 0, 0.4995, 0.8883]], "relaxed_in": "r²SCAN+U (U = 2.5 eV on Fe)", "starting_structure": "a calculated one from the Alexandria database"}, "ground_state": {"method": "r²SCAN+U", "program": "dft", "energy_above_hull_meV_per_atom": 74, "magnetic_order": "antiferromagnetic"}, "notes_on_the_results": {"notes": ["The Born charges, as means over directions and each element's atoms, are 2.54 for Sr, 3.17 for Fe, 2.72 for Ga and −2.19 for O. A line's dipole needn't follow from the mean Born charges, since their principal values run from 2.24 to 4.32 for Fe and from −3.16 to −1.54 for O."]}, "run_times": {"this_property": ["r²SCAN+U finite-difference Γ-point phonons with their ground state (36 atoms, 40 k-points, spin-polarised): 37 min on 16 vCPUs (Intel Xeon).", "r²SCAN+U single point with Berry-phase polarisation, 55 runs (36 atoms, 60 k-points, spin-polarised): 30 s to 1.9 min each on 16 vCPUs, summing to 46 min.", "HSE06 single point (36 atoms, 12 k-points, spin-polarised): 86 s on 16 vCPUs (Intel Xeon).", "HSE06 DFPT permittivity and Born charges with their ground state (36 atoms, 12 k-points, further k-points of its own for the field's response, spin-polarised): 5.5 min on 32 vCPUs (AMD EPYC).", "Together these used 26 vCPU-hours."]}}